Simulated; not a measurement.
{"formula": "Pd8Cu2Ge", "space_group": "C2/m", "property": "orbital make-up of the electronic states", "method": {"name": "r²SCAN, with Löwdin's projections of the states", "program": "our DFT code", "known_error": "In our tests on 61 crystals, our DFT code and VASP agreed within 0.05 eV on a centre and 1 point on a share nine times in ten, but another choice of orbitals often changes a share by 10 to 60% of itself, and typically moves a centre by 0.1 eV, or by 0.3 for an early metal's d and 0.7 for a metal's p."}, "notes": ["Our DFT code projects the states on free atoms' orbitals, made orthogonal by Löwdin's method, and our own script averages over energy, so counts and shares are approximate.", "A shell's centre is the mean energy of the middle 80% of its filled states, over all its element's atoms, and its marks are the means around their 10% and 90% points. Its count includes its share of the bonds, so a formally empty shell has one too.", "Energies are from the Fermi level, and states are counted down to −12 eV, or −17 for Ge 4s and Ge 4p. A shell may have gaps between its marks, so its centre is a mean and needn't be a level. Weight in a distant band can pull a mark far out, and the centre too.", "Densities of states are of both spins, and are converged to about 5%, except beside narrow peaks and in dips. Those at the Fermi level are averaged over about 0.1 eV, so beside a steep edge they take in its tail.", "The rest of the states lies in shells that aren't named, such as most elements' outer s, or in no orbital, as between the atoms. Most metals' empty p shells aren't projected on, so their neighbours' counts and shares take in part of that weight."], "structure": {"cell": {"a": 13.734, "b": 4.031, "c": 5.841, "beta": 103.02}, "sites": [["Pd", "4i", 0.095, 0, 0.4505], ["Pd", "4i", 0.1747, 0, 0.9191], ["Pd", "4i", 0.349, 0, 0.7941], ["Pd", "4i", 0.4594, 0, 0.256], ["Cu", "4i", 0.2774, 0, 0.3548], ["Ge", "2a", 0, 0, 0]], "relaxed_in": "r²SCAN", "starting_structure": "a calculated one from the Alexandria database"}, "values": {"filled_shells": {"Pd 4d": {"electrons_per_atom": 9.4, "centre_eV": -2.61, "lower_mark_eV": -4.7, "upper_mark_eV": -0.6}, "Cu 3d": {"electrons_per_atom": 9.8, "centre_eV": -1.99, "lower_mark_eV": -3.6, "upper_mark_eV": -0.7}, "Ge 4s": {"electrons_per_atom": 1.4, "centre_eV": -9.2, "lower_mark_eV": -10.2, "upper_mark_eV": -2.3}, "Ge 4p": {"electrons_per_atom": 2.5, "centre_eV": -4.39, "lower_mark_eV": -5.8, "upper_mark_eV": -1.4}}, "states_at_the_fermi_level_per_eV_per_atom": 0.66, "mean_states_per_eV_per_atom_in_ranges_from_the_fermi_level": {"−1.5 to 0 eV": 1.76, "−0.3 to 0 eV": 1.06, "0 to 0.3 eV": 0.4, "0 to 1.5 eV": 0.34}, "shares_at_the_fermi_level_percent": {"Pd 4d": 82, "Cu 3d": 6, "Ge 4p": 3, "Ge 4s": 1, "the rest": 9}, "states_at_the_fermi_level_per_eV_per_atom_of_its_element": {"Pd 4d": 0.73, "Cu 3d": 0.21, "Ge 4s": 0.072, "Ge 4p": 0.2}}, "ground_state": {"method": "r²SCAN", "program": "our DFT code", "energy_above_hull_meV_per_atom": 37, "magnetic_order": "none"}, "notes_on_the_results": {"notes": ["Within 1.5 eV of the Fermi level the density of states, per eV and atom and averaged over about 0.1 eV, is highest (2.15) at −1.45 eV. Within 1.5 eV of the Fermi level it is lowest (0.30) at +0.90 eV."]}, "run_times": {"this_property": ["Our DFT code, r²SCAN single point with density of states (11 atoms, 486 k-points, 3,468-point k-mesh for the density of states): 88 s on 16 vCPUs (AMD EPYC)."]}}